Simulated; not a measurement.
{"formula": "KSnS3", "space_group": "P-1", "property": "Bader charges", "method": {"name": "r²SCAN+rVV10, with Bader's analysis of the density", "program": "our DFT code", "known_error": "In our tests on over 100 crystals, our DFT code's and VASP's mean charges of an element differed by 0.01 e in the median, and by about 0.3 e at most, in perchlorates, where our DFT code's match a calculation with all the electrons."}, "notes": ["Sites are numbered by element in the order of the structure's list, and are given only where an element's atoms differ by 0.05 e or more.", "A Bader charge is not an oxidation state: in a salt it's usually smaller, and in an alloy it also counts how the atoms share the space.", "Our own script averages the atoms' charges, and gives any maximum of the density on a bond between two like atoms of a non-metal or metalloid to those atoms.", "The values leave out spin–orbit coupling.", "The remaining notes are on the crystal's structure and ground state.", "The gap in r²SCAN+rVV10 is typically 20 to 30% too narrow, by our tests."], "structure": {"cell": {"a": 6.615, "b": 6.269, "c": 7.836, "alpha": 91.68, "beta": 117.06, "gamma": 111.08}, "sites": [["K", "2i", 0.2453, 0.1768, 0.3622], ["Sn", "2i", 0.2261, 0.5326, 0.9228], ["S", "2i", 0.1683, 0.6396, 0.6025], ["S", "2i", 0.248, 0.6817, 0.2245], ["S", "2i", 0.3132, 0.1886, 0.9467]], "relaxed_in": "r²SCAN+rVV10", "starting_structure": "a calculated one, made by putting other elements into a structure from the Materials Project or the Crystallography Open Database and relaxing it with the learned potential PET-OMat"}, "values": {"mean_charges_e": {"K": 0.84, "Sn": 1.64, "S": -0.83}, "charges_of_unlike_sites_e": {"S1": -0.52, "S2": -0.98, "S3": -0.98}, "mean_basin_volumes_Å3": {"K": 22.0, "Sn": 16.3, "S": 31.0}}, "ground_state": {"method": "r²SCAN+rVV10", "program": "our DFT code", "energy_above_hull_meV_per_atom": 22, "magnetic_order": "none"}, "run_times": {"this_property": ["Our DFT code, r²SCAN+rVV10 single point with Bader charges (10 atoms, 168 k-points): 13 s on 16 vCPUs (Intel Xeon)."]}}